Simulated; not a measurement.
{"formula": "CaCuCmO3Cl", "space_group": "P4/nmm", "property": "relaxed structure and formation energy", "method": {"name": "r²SCAN", "program": "dft", "known_error": "On compounds of Pa to Cm in our tests, with or without rVV10, it missed over 50 measured formation enthalpies by 0.07 to 0.08 eV per atom and 147 volumes by 2.2% on average."}, "notes": ["DFT took every step of the relaxation. No distortion of lower symmetry was looked for, except any that an order of spins or orbitals brings, so the crystal may be unstable against one.", "The values with spin–orbit coupling rest on a further run, with no atom moved and the spins started along c. All the others leave it out. With Pa to Cm we haven't tested the coupling's effect on the formation energy against measurement, and it can differ much between functionals and between programs.", "The hull is built from a list of measured and predicted phases of these elements, in the same method. Most of those were relaxed by a learned potential and then loosely by DFT, which in a few left the potential's cell as it was.", "In our tests the cohesive energies of 22 transition metals missed by 0.4 eV per atom on average, and a compound carries its elements' errors in proportion.", "In our tests the cohesive energies of Th to Cm missed by up to 1 eV per atom.", "The density takes Cm's mass number as 247.", "A label such as O1 counts that element's sites, in the structure's order.", "Our list of phases has no other structure of this formula, so none was compared.", "Nearly all the compounds of Cm from which the hull is built are copies of like elements' compounds, so a missing competing phase is likelier than usual.", "r²SCAN binds monovalent Cu in oxides too weakly against divalent Cu and the metal, by about 0.1 eV for each Cu atom in our test against measurement. So it makes Cu₂O unstable against CuO and Cu, though the real one is stable. r²SCAN binds monovalent Cu in halides too weakly against divalent Cu and the metal, by 0.3 to 0.5 eV for each Cu atom in our tests against measurement. So it makes the real CuCl, CuBr and CuI unstable, and halides with less Cu too stable.", "Curium has no stable isotope, so this crystal is radioactive.", "Its gap is called direct or indirect in the zone of the magnetic cell, which is twice as large as the crystal's primitive cell and folds its bands.", "Its band edges weren't searched for again with spin–orbit coupling, so its gap with that may be too wide. Its two gaps alone don't show whether spin–orbit coupling has inverted the bands.", "With spin–orbit coupling a gap in r²SCAN is usually too narrow, unless the bands are inverted, so it needn't be nearer the real one than the gap without.", "r²SCAN can choose the wrong magnetic order, or give one to a crystal that really has none."], "caution": "Some of these results are doubtful; see the notes after them.", "values": {"formation_energy_eV_per_atom": -2.539, "energy_above_hull_meV_per_atom": 11, "cohesive_energy_eV_per_atom": 5.34, "band_gap_eV": 0.34, "gap_is_direct": false, "least_direct_gap_eV": 0.57, "density_g_per_cm3": 7.0, "volume_Å3_per_atom": 14.71, "magnetic_order": "antiferromagnetic", "kind_of_order_is_decided_in_this_method": true, "net_moment_μB_per_formula_unit": 0.0, "formation_energy_with_spin_orbit_eV_per_atom": -2.529, "band_gap_with_spin_orbit_eV": 0.08, "dimensions_of_bonding": 3, "is_polar": false, "nearest_neighbours_Å": {"Cu–O": 1.95, "Cm–O": 2.31, "Ca–O": 2.46, "Cu–Cl": 2.72}, "neighbours": {"Ca": "4 O at 2.46 Å, 5 Cl (4 at 2.99 and 1 at 3.23 Å) and 4 Cu at 3.16 Å", "Cu": "4 O at 1.95 Å and 1 Cl at 2.72 Å [CuO₄Cl square pyramid]", "Cm": "8 O (4 at 2.31 and 4 at 2.68 Å) [CmO₈ cube]", "O1": "4 Cm at 2.31 Å", "O2": "2 Cu at 1.95 Å (178° apart), 2 Ca at 2.46 Å and 2 Cm at 2.68 Å", "Cl": "1 Cu at 2.72 Å and 5 Ca (4 at 2.99 and 1 at 3.23 Å)"}, "shortest_distances_of_other_pairs_Å": {"Cu–Cm": 3.29, "Ca–Cm": 3.36, "Cm–Cm": 3.7, "Ca–Ca": 3.89, "Cu–Cu": 3.89}, "lowest_mixture_of_other_formulas": [{"formula": "CmOCl", "space_group": "P4/nmm", "share_of_atoms": 0.429, "formation_energy_eV_per_atom": -3.267, "structure_is_by_analogy": true}, {"formula": "Ca2CuO3", "space_group": "Immm", "share_of_atoms": 0.343, "formation_energy_eV_per_atom": -2.418, "structure_is_from": "the Materials Project"}, {"formula": "CaCu3O4", "space_group": "Pm-3n", "share_of_atoms": 0.229, "formation_energy_eV_per_atom": -1.402, "structure_is_from": "the Materials Project"}], "energy_above_that_mixture_meV_per_atom": 11}, "structure": {"origin_choice": 2, "cell": {"a": 3.891, "c": 13.596}, "sites": [["Ca", "2c", 0.25, 0.25, 0.3382], ["Cu", "2c", 0.25, 0.25, 0.7757], ["Cm", "2c", 0.25, 0.25, 0.0911], ["O", "2a", 0.75, 0.25, 0], ["O", "4f", 0.75, 0.25, 0.2271], ["Cl", "2c", 0.25, 0.25, 0.5756]], "relaxed_in": "r²SCAN", "before_relaxation": {"source": "a guess, made by putting other elements into another crystal's structure, with its cell estimated from like compounds, by learned potentials and a fit to DFT's volumes", "space_group": "P4/nmm", "origin_choice": 2, "cell": {"a": 3.878, "c": 13.439}, "sites": [["Ca", "2c", 0.25, 0.25, 0.339], ["Cu", "2c", 0.25, 0.25, 0.7772], ["Cm", "2c", 0.25, 0.25, 0.089], ["O", "2a", 0.75, 0.25, 0], ["O", "4f", 0.75, 0.25, 0.2255], ["Cl", "2c", 0.25, 0.25, 0.574]]}}, "notes_on_the_results": {"notes": ["Through its 4 O and 5 Cl, Ca shares faces with 4 Ca, 4 Cu and 1 Cm, edges with 4 Ca, and corners with 4 Ca, 1 Cu and 4 Cm. Through its 4 O and 1 Cl, Cu shares faces with 4 Ca, edges with 4 Cm, and corners with 1 Ca and 4 Cu (Cu–O–Cu 178°). Through its 8 O, Cm shares a face with 1 Ca, edges with 4 Cu and 8 Cm, and corners with 4 Ca.", "The formation energy is relative to fcc Ca, fcc Cu, antiferromagnetic distorted double hcp Cm, O₂ molecules and Cl₂ molecules.", "The relaxed crystal is itself among the listed phases, one built by analogy with a form of CaSmCuO₃Cl.", "Without a U, the gap in r²SCAN of a compound with moments on an open d shell can be several times too narrow."]}, "run_times": {"relaxation_and_ground_state": ["r²SCAN single point, 8 runs (14 atoms, spin-polarised): from 54 s (50 k-points) to 2.6 min (144 k-points, light settings) on 4 vCPUs (Intel Xeon), summing to 14 min.", "r²SCAN single point, 10 runs (spin-polarised): from 10 s to 43 s (both of those: 28 atoms, 72 k-points, light settings) on 16 vCPUs, summing to 3.4 min.", "r²SCAN relaxation, 3 runs (spin-polarised, 6 steps): from 41 s (14 atoms, 196 k-points) to 5.0 min (28 atoms, 64 k-points) on 16 vCPUs, summing to 7.3 min.", "r²SCAN single point with band energies, 3 runs (28 atoms, spin-polarised): from 60 s (32 k-points, bands at 12 k-points) to 2.7 min (100 k-points, bands at 85 k-points) on 16 vCPUs (Intel Xeon), summing to 5.2 min.", "r²SCAN+SOC single point with band energies (28 atoms, 32 k-points, bands at 12 k-points): 6.4 min on 16 vCPUs (Intel Xeon).", "Together these used 6.9 vCPU-hours."]}}